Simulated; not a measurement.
{"formula": "TiAl", "space_group": "P4/mmm", "property": "phonon-limited electrical resistivity", "method": {"name": "An attempt at harmonic phonons and their coupling to each spin's electrons by linear response in PBEsol, without spin–orbit coupling", "program": "dft", "known_error": "It leaves out magnons and disorder of the spins, and in our tests it gave 0.24 to 0.79 times the measured resistivities of seven magnets that are ordered at 300 K, and Fe's current a polarisation of 21%, against 77% measured in a film (arXiv:2412.20531)."}, "notes": ["It's in PBEsol since the DFT code's linear response in r²SCAN doesn't take magnets."], "caution": "The crystal's structure or ground state is in some doubt; see the notes after the results.", "structure": {"cell": {"a": 2.81, "c": 4.075}, "sites": [["Ti", "1a", 0, 0, 0], ["Al", "1d", 0.5, 0.5, 0.5]], "relaxed_in": "r²SCAN", "starting_structure": "a calculated one from the Materials Project"}, "values": {"resistivity_300K_microohm_cm": null}, "measured": ["The measured resistivity is 31 μΩ cm, at room temperature, by electrical resistivity measurements (Veeraraghavan et al., Acta Materialia, 1998).", "A measured resistivity includes scattering by defects, and in a magnet by spins."], "ground_state": {"method": "r²SCAN", "program": "dft", "energy_above_hull_meV_per_atom": 0, "magnetic_order": "antiferromagnetic", "kind_of_order_is_decided_in_this_method": false}, "notes_on_the_results": {"notes": ["No value is given. PBEsol loses its moments, so the response would be of another state than the ground state's.", "The remaining notes are on the crystal's structure and ground state.", "The magnetic order is undecided, since the lowest states are too close to rank with confidence. Only some starts reach its moments, and DFT often gives such a metal moments that the real one lacks, so this one's may not be real."]}, "run_times": {"this_property": ["PBEsol single point (4 atoms, 128 k-points, spin-polarised): 2 s on 4 vCPUs (AMD EPYC).", "PBEsol relaxation, 2 runs (4 atoms): 12 s (600 k-points, 5 steps) and 16 s (3,456 k-points, 4 steps) on 4 vCPUs.", "PBEsol relaxation (4 atoms, 3,456 k-points, spin-polarised, 2 steps): 18 s on 16 vCPUs (AMD EPYC).", "Together these used 6.8 vCPU-minutes."]}}